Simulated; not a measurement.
{"material": "amorphous SiO₂/largely crystalline HfO₂ with an oxide layer of 75% Nb and 25% Sr", "family": "dipole layers between amorphous silica and largely crystalline hafnia", "design": {"dopant": "Sr", "codopant": "Nb", "share": 75}, "added_cations_1e14_per_cm2": {"Nb": 5.44, "Sr": 1.81}, "method": "Learned potentials made this structure. NEP89 quenched the two films, and PET-MAD relaxed them, and then, with every mass set to 25 u, melted the middle of the stack at 5000 K, held it at 3200 K for 4.5 ps, cooled it to 1400 K in 9 ps and then to 100 K, and relaxed it. r²SCAN at 500 eV (PAW, Γ point, dipole correction) then relaxed it for up to 12 steps, towards 0.12 eV/Å. Atoms tagged 0 stayed where the potentials put them, and those tagged 2 moved as one body. The undoped stacks' and crystalline oxides' values were calculated beforehand in the DFT code, with the same PAW files. A threshold shift is the vacuum step of a blank, which is the same stack with a layer of HfO₂, less this stack's.", "check_against_measurements": "This method missed its check: for six elements, differences between mean shifts were 0.32 V off, where 0.25 was allowed and predicting no change gives 0.44. That supports a large change's direction, and not its size. The other quantities are unchecked. No measured shift was compared for Nb. Measured with Sr alone, in other stacks: the most negative of five caps of unknown dose (Kirsch et al., Applied Physics Letters, 2008), whose shifts were 0.25 to 0.6 V in size (Sivasubramani et al., VLSI Symposium 2007).", "limits": "There is no silicon channel, gate metal or fixed charge, and the layer was put at the interface by hand. The potentials have no explicit long-range electrostatics. PET-MAD's energies favour large dipoles more than r²SCAN's do, so it probably exaggerates differences between layers. The slab's free faces can set its gap. The melt's height is fixed by an assumed volume for each oxide, which the added thickness mostly repeats.", "note": "This is one small glass. Its step scatters from glass to glass by 0.6 to 1.2 V, depending on the layer, so only the mean of many is a prediction. A state's shares are as the DFT code divides it among the atoms, and another division would give other shares.", "zero_of_the_shifts": "The blank only adds HfO₂ to HfO₂, which should shift nothing, yet its vacuum step lies 0.26 ± 0.05 V from that of the stack with no layer, for an unknown cause. So the zero of these shifts is unsure by about that much, and those from the blank were mostly more negative than the measured ones.", "threshold_shift_of_all_cells_V": {"mean": -0.516, "standard_error": 0.071, "cells": 128, "mean_from_the_stack_with_no_layer": -0.252}, "r2SCAN": {"vacuum_step_hafnia_less_silica_eV": -0.984, "slab_gap_eV": 3.104, "highest_filled_state_shares": {"O": 0.94, "Si": 0.0, "Hf": 0.06, "Nb": 0.0, "Sr": 0.0}, "lowest_empty_state_shares": {"O": 0.31, "Si": 0.02, "Hf": 0.02, "Nb": 0.65, "Sr": 0.0}, "threshold_shift_V": -0.94, "largest_force_left_eV_per_angstrom": 0.083, "dopants": {"Nb": {"effective_coordination_number": 4.81, "oxygen_bond_angstrom": 1.929, "share_of_its_oxygens_on_Si": 0.27, "share_of_its_oxygens_on_Hf": 0.58}, "Sr": {"effective_coordination_number": 5.57, "oxygen_bond_angstrom": 2.534, "share_of_its_oxygens_on_Si": 0.33, "share_of_its_oxygens_on_Hf": 0.42}}, "Si_O_Si_bridges": 43, "oxygens_on_one_Si": 10, "O_O_bonds": 0}, "structure_from_the_learned_potentials": {"cell_angstrom": [10.5, 10.5, 30.0], "elements": "O O O O O Si O Si O O O O Si O Si O Si O Si O O O O Si O Si Si Si O Si O O O Si O Si Si O Si Si O O Si O O Si O Si O O O O O O O Si Si O O O O Si O O O O O O Si O O Si O O O O Hf O Hf Hf Hf Hf O O O O O O O Hf O O O O O O Hf O Hf Hf O O O O O O Hf O O O O Hf O Hf O O O Hf O Hf O O O O Hf O O O O O Hf Hf Hf O O Hf Hf O O Hf O Hf Hf Hf Nb O O O Nb O Nb O O O Nb O O O O O Sr Nb Sr Nb O O O O O", "tags": "1110100010101001100111111110100100011111110100100011001110100000010000101121112222212122212111212212111121221121212122222211221222121111121121121111111111111111111111111", "positions_angstrom": [[4.262, 1.712, 10.715], [2.415, 7.895, 10.277], [5.109, 2.304, 13.322], [7.817, 4.798, 8.23], [9.893, 1.137, 14.374], [1.522, 1.25, 6.479], [5.402, 3.393, 7.973], [4.64, 0.647, 6.61], [2.087, 4.18, 17.253], [2.52, 8.545, 5.659], [4.32, 4.597, 10.013], [1.077, 5.396, 6.96], [4.463, 0.455, 9.699], [9.558, 6.74, 8.191], [8.636, 4.002, 7.073], [9.439, 0.926, 9.409], [2.46, 7.45, 11.847], [3.071, 0.876, 6.365], [10.462, 2.067, 8.832], [3.037, 8.509, 12.913], [0.983, 7.008, 12.408], [7.707, 6.45, 10.33], [1.148, 9.786, 14.052], [0.406, 4.288, 10.757], [10.243, 0.222, 11.891], [0.003, 5.926, 13.121], [6.84, 10.063, 11.376], [1.106, 8.886, 6.376], [7.52, 4.293, 12.069], [4.436, 5.568, 5.978], [0.708, 10.421, 5.916], [0.498, 2.772, 10.198], [4.964, 9.688, 5.976], [10.241, 6.297, 6.771], [1.336, 2.779, 5.873], [2.508, 8.978, 14.38], [3.21, 4.855, 11.142], [8.19, 9.379, 10.695], [3.888, 2.185, 12.233], [9.034, 0.296, 10.825], [3.485, 6.199, 11.957], [9.71, 4.994, 10.01], [2.011, 4.146, 6.506], [8.951, 6.471, 12.837], [1.316, 8.785, 8.003], [4.153, 4.334, 8.457], [3.137, 3.603, 12.128], [5.995, 3.208, 6.448], [0.04, 7.7, 5.993], [4.352, 5.691, 7.598], [1.794, 5.018, 10.378], [0.16, 4.48, 12.364], [7.597, 3.036, 6.343], [9.241, 5.176, 6.104], [3.039, 10.225, 9.533], [10.253, 10.332, 13.491], [7.622, 5.828, 11.862], [9.753, 3.099, 7.814], [6.501, 9.51, 12.845], [5.626, 4.54, 5.584], [3.855, 8.33, 7.898], [4.02, 8.399, 6.268], [4.667, 7.1, 5.532], [5.421, 1.825, 5.844], [1.115, 1.322, 8.024], [5.56, 10.012, 10.433], [2.792, 3.655, 7.859], [5.012, 0.698, 8.194], [2.661, 8.774, 8.92], [3.067, 4.83, 5.464], [6.567, 6.801, 12.621], [8.626, 5.834, 9.159], [8.793, 0.558, 16.788], [6.526, 1.631, 18.458], [2.223, 2.077, 24.535], [5.854, 6.07, 20.934], [3.792, 7.51, 20.435], [5.476, 8.601, 20.367], [7.473, 8.474, 24.108], [2.221, 5.888, 23.013], [0.472, 8.476, 24.111], [0.473, 3.224, 24.11], [7.473, 7.001, 22.72], [9.48, 0.833, 20.833], [0.472, 9.726, 22.526], [4.191, 3.7, 18.654], [0.473, 1.753, 22.72], [5.723, 7.329, 24.534], [0.473, 4.476, 22.528], [7.356, 4.859, 20.303], [9.22, 9.768, 24.481], [6.154, 3.21, 20.623], [2.161, 8.525, 20.693], [9.068, 5.777, 20.904], [9.221, 2.077, 24.534], [7.416, 10.048, 19.701], [3.973, 8.474, 24.111], [7.471, 1.752, 22.72], [1.992, 8.453, 17.498], [5.722, 5.888, 23.012], [4.559, 2.158, 16.53], [3.823, 6.377, 18.761], [3.69, 8.933, 18.492], [7.073, 7.835, 15.282], [2.222, 7.328, 24.536], [9.509, 8.341, 20.811], [5.721, 0.639, 23.01], [9.222, 7.327, 24.536], [5.566, 0.852, 20.918], [1.346, 6.445, 17.911], [3.97, 4.474, 22.529], [0.569, 9.653, 20.457], [7.472, 9.725, 22.524], [9.928, 6.682, 19.215], [3.97, 9.724, 22.527], [0.28, 5.723, 14.708], [2.22, 9.769, 24.484], [2.221, 0.639, 23.011], [0.472, 7.002, 22.721], [9.222, 0.64, 23.009], [5.722, 2.078, 24.535], [5.721, 4.52, 24.486], [10.256, 3.324, 16.235], [8.784, 3.138, 20.036], [7.472, 3.224, 24.111], [3.972, 1.752, 22.721], [0.778, 1.908, 18.339], [3.972, 7.001, 22.724], [7.47, 4.475, 22.527], [2.219, 4.519, 24.487], [7.543, 1.545, 20.279], [9.222, 5.888, 23.011], [7.542, 8.308, 20.67], [2.48, 5.888, 20.852], [7.874, 7.113, 19.096], [2.787, 2.305, 17.69], [4.282, 2.54, 20.528], [9.222, 4.518, 24.484], [2.358, 3.289, 20.16], [5.251, 10.188, 19.113], [5.723, 9.77, 24.484], [0.355, 2.592, 20.201], [0.199, 1.225, 16.282], [3.972, 3.224, 24.112], [5.778, 3.765, 17.185], [3.706, 9.928, 15.0], [1.202, 10.136, 16.894], [5.27, 5.091, 16.164], [2.439, 5.07, 19.099], [2.271, 1.743, 15.795], [6.993, 0.855, 16.701], [1.684, 0.853, 20.835], [6.814, 4.761, 18.372], [0.312, 8.535, 18.724], [0.345, 5.016, 16.525], [6.077, 0.704, 15.025], [3.815, 1.174, 19.077], [9.154, 9.154, 13.708], [2.298, 7.903, 15.564], [6.096, 9.777, 17.339], [6.034, 7.121, 17.371], [4.132, 1.224, 14.809], [7.572, 2.556, 13.6], [7.555, 8.099, 13.632], [9.43, 5.836, 17.348], [7.669, 1.029, 11.515], [3.001, 1.202, 13.165], [0.465, 4.706, 19.406], [7.115, 2.828, 16.169]]}, "structure_after_r2SCAN": {"cell_angstrom": [10.5, 10.5, 30.0], "elements": "O O O O O Si O Si O O O O Si O Si O Si O Si O O O O Si O Si Si Si O Si O O O Si O Si Si O Si Si O O Si O O Si O Si O O O O O O O Si Si O O O O Si O O O O O O Si O O Si O O O O Hf O Hf Hf Hf Hf O O O O O O O Hf O O O O O O Hf O Hf Hf O O O O O O Hf O O O O Hf O Hf O O O Hf O Hf O O O O Hf O O O O O Hf Hf Hf O O Hf Hf O O Hf O Hf Hf Hf Nb O O O Nb O Nb O O O Nb O O O O O Sr Nb Sr Nb O O O O O", "tags": "1110100010101001100111111110100100011111110100100011001110100000010000101121112222212122212111212212111121221121212122222211221222121111121121121111111111111111111111111", "positions_angstrom": [[4.255, 1.766, 10.597], [2.449, 7.877, 10.25], [4.999, 2.434, 13.192], [7.817, 4.798, 8.23], [9.868, 1.156, 14.127], [1.522, 1.25, 6.479], [5.402, 3.393, 7.973], [4.64, 0.647, 6.61], [1.958, 4.341, 17.005], [2.52, 8.545, 5.659], [4.32, 4.617, 10.008], [1.077, 5.396, 6.96], [4.431, 0.452, 9.671], [9.558, 6.74, 8.191], [8.636, 4.002, 7.073], [9.392, 0.936, 9.315], [2.479, 7.457, 11.82], [3.071, 0.876, 6.365], [10.462, 2.067, 8.832], [3.104, 8.517, 12.847], [0.979, 7.066, 12.342], [7.685, 6.475, 10.293], [1.153, 9.793, 13.848], [0.415, 4.298, 10.719], [10.236, 0.134, 11.704], [0.006, 5.971, 13.037], [6.814, 10.008, 11.294], [1.106, 8.886, 6.376], [7.56, 4.262, 11.93], [4.436, 5.568, 5.978], [0.708, 10.421, 5.916], [0.489, 2.768, 10.196], [4.964, 9.688, 5.976], [10.241, 6.297, 6.771], [1.336, 2.779, 5.873], [2.505, 9.033, 14.268], [3.153, 4.866, 11.079], [8.131, 9.34, 10.542], [3.812, 2.213, 12.096], [8.992, 0.242, 10.695], [3.443, 6.165, 11.951], [9.692, 4.991, 10.01], [2.011, 4.146, 6.506], [8.952, 6.467, 12.724], [1.316, 8.785, 8.003], [4.153, 4.334, 8.457], [2.968, 3.574, 11.994], [5.995, 3.208, 6.448], [0.04, 7.7, 5.993], [4.352, 5.691, 7.598], [1.768, 5.059, 10.263], [0.218, 4.516, 12.323], [7.597, 3.036, 6.343], [9.241, 5.176, 6.104], [3.0, 10.239, 9.515], [10.247, 10.312, 13.314], [7.614, 5.807, 11.806], [9.753, 3.099, 7.814], [6.508, 9.456, 12.764], [5.626, 4.54, 5.584], [3.855, 8.33, 7.898], [4.02, 8.399, 6.268], [4.667, 7.1, 5.532], [5.421, 1.825, 5.844], [1.115, 1.322, 8.024], [5.487, 9.987, 10.422], [2.792, 3.655, 7.859], [5.012, 0.698, 8.194], [2.661, 8.774, 8.92], [3.067, 4.83, 5.464], [6.553, 6.716, 12.628], [8.626, 5.834, 9.159], [8.692, 0.639, 16.518], [6.386, 1.817, 18.21], [2.062, 2.313, 24.256], [5.698, 6.291, 20.656], [3.627, 7.739, 20.173], [5.32, 8.82, 20.159], [7.312, 8.711, 23.829], [2.06, 6.124, 22.734], [0.311, 8.712, 23.831], [0.312, 3.46, 23.831], [7.312, 7.238, 22.441], [9.33, 1.05, 20.558], [0.311, 9.962, 22.246], [4.038, 3.921, 18.404], [0.312, 1.989, 22.441], [5.563, 7.566, 24.255], [0.312, 4.712, 22.248], [7.202, 5.071, 20.033], [9.059, 10.005, 24.202], [5.992, 3.433, 20.354], [1.973, 8.716, 20.426], [8.926, 5.987, 20.628], [9.06, 2.313, 24.255], [7.263, 10.266, 19.454], [3.812, 8.71, 23.832], [7.31, 1.988, 22.441], [1.871, 8.591, 17.319], [5.561, 6.124, 22.733], [4.435, 2.33, 16.323], [3.646, 6.611, 18.476], [3.539, 9.144, 18.313], [7.15, 7.892, 15.23], [2.061, 7.564, 24.257], [9.351, 8.551, 20.565], [5.56, 0.875, 22.73], [9.061, 7.564, 24.256], [5.416, 1.08, 20.661], [1.173, 6.613, 17.725], [3.809, 4.71, 22.25], [0.397, 9.875, 20.182], [7.311, 9.961, 22.245], [9.754, 6.91, 18.962], [3.809, 9.96, 22.248], [0.223, 5.824, 14.626], [2.059, 10.006, 24.205], [2.061, 0.875, 22.732], [0.312, 7.239, 22.442], [9.061, 0.876, 22.73], [5.561, 2.315, 24.256], [5.561, 4.756, 24.207], [10.067, 3.414, 16.075], [8.618, 3.353, 19.764], [7.311, 3.46, 23.831], [3.812, 1.988, 22.442], [0.655, 2.031, 18.092], [3.811, 7.237, 22.445], [7.309, 4.711, 22.248], [2.058, 4.755, 24.208], [7.39, 1.764, 20.029], [9.062, 6.125, 22.732], [7.386, 8.526, 20.423], [2.311, 6.095, 20.569], [7.707, 7.339, 18.844], [2.655, 2.479, 17.453], [4.127, 2.762, 20.287], [9.061, 4.754, 24.204], [2.198, 3.49, 19.894], [5.101, 10.395, 18.892], [5.562, 10.006, 24.204], [0.202, 2.794, 19.921], [0.093, 1.34, 16.055], [3.811, 3.46, 23.832], [5.659, 3.925, 16.919], [3.642, 10.021, 14.924], [1.123, 10.266, 16.659], [5.15, 5.23, 15.875], [2.31, 5.261, 18.834], [2.166, 1.862, 15.549], [6.897, 0.975, 16.507], [1.541, 1.058, 20.576], [6.647, 4.967, 18.107], [0.128, 8.74, 18.458], [0.16, 5.103, 16.418], [5.981, 0.817, 14.838], [3.683, 1.39, 18.841], [9.17, 9.129, 13.572], [2.263, 7.961, 15.439], [5.938, 9.939, 17.129], [5.85, 7.279, 17.162], [4.027, 1.32, 14.654], [7.51, 2.549, 13.464], [7.574, 8.066, 13.559], [9.246, 6.013, 17.139], [7.646, 0.968, 11.421], [2.972, 1.156, 12.975], [0.293, 4.821, 19.039], [7.0, 2.945, 15.948]]}, "run_times": ["melt and quench of 2 cells with the learned potential PET-MAD, 64 runs (169 atoms): 2,205 to 4,944 s each on 4 vCPUs (AMD EPYC, Intel Xeon).", "r²SCAN relaxation, 128 runs (169 atoms): 111 to 1,099 s each on 16 vCPUs (AMD EPYC, Intel Xeon).", "HSE06 single point, 4 runs (169 atoms): 455 to 618 s each on 16 vCPUs (AMD EPYC)."]}